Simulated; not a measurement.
{"formula": "CuGa3As2Te2", "space_group": "P-4m2", "property": "Seebeck coefficient against doping and temperature", "of": {"carriers": "electrons"}, "method": {"name": "Boltzmann equation at a constant relaxation time, on r²SCAN's bands with spin–orbit coupling and without rVV10", "program": "The DFT code and BoltzTraP2 26.3.1", "known_error": "In our tests on 18 doped crystals with gaps under 1 eV in r²SCAN, it missed 76 measured coefficients by 24 μV/K in the median, and nine in ten by under 100. Our checks add no k-points between the lines that a note describes, so a value can occasionally be off by several times what they show, above all where many bands cross near an edge, as in a supercell."}, "notes": ["The undoped values hang on the gap, and the coefficient above all on the assumption that electrons and holes have the same relaxation time. At 300 K they hold only for a perfect crystal, since a real one's defects can outnumber so few carriers.", "Each mass is that of one parabolic band with as many electrons and the same conductivity or Seebeck coefficient. Those are of the electrons alone, and count the undoped crystal's own among them.", "The values without an axis are for grains of all orientations side by side.", "While one sign of carrier conducts, the coefficient depends on how the relaxation time changes with energy, and not on its length. The second set of values has scattering in proportion to the density of states, which in doped crystals missed measurements by more, nearly always falling short, and sometimes had the wrong sign.", "Doping only moves the Fermi level in the static crystal's bands, which is crude at 10²¹ per cm³. Phonon drag and polarons are left out, and whether the crystal can be so doped or so heated isn't calculated.", "The remaining notes are on the crystal's structure and ground state.", "r²SCAN+rVV10 puts Cu's and Ag's filled d levels too high, so such a compound's gap is typically 0.6 to 1.1 eV too narrow, and can close.", "With spin–orbit coupling a gap in r²SCAN+rVV10 is usually too narrow, so it needn't be nearer the real one than the gap without."], "caution": "Some of these results are doubtful; see the notes after them.", "values": {"net_doping_per_cm3": [1e+18, 1e+19, 1e+20, 1e+21], "seebeck_coefficient_microvolt_per_K": {"300 K": [-270, -143, -53, null], "600 K": [-328, -237, -108, null], "900 K": [-194, -260, -159, null]}, "seebeck_coefficient_with_scattering_by_density_of_states_microvolt_per_K": {"300 K": [-104, -20, -14, null], "600 K": [-217, -90, -32, null], "900 K": [-180, -144, -54, null]}, "seebeck_coefficient_by_axis_microvolt_per_K": {"a": {"300 K": [-270, -144, -54, null], "600 K": [-320, -239, -111, null], "900 K": [-170, -257, -164, null]}, "c": {"300 K": [-271, -141, -50, null], "600 K": [-348, -232, -102, null], "900 K": [-260, -270, -147, null]}}, "conductivity_over_relaxation_time_1e18_per_ohm_m_s": {"300 K": [0.26, 2.0, 14, null], "600 K": [0.26, 1.7, 13, null], "900 K": [0.99, 1.8, 13, null]}, "conductivity_over_relaxation_time_by_axis_1e18_per_ohm_m_s": {"a": {"300 K": [0.27, 2.0, 15, null], "600 K": [0.27, 1.8, 14, null], "900 K": [1.1, 2.0, 14, null]}, "c": {"300 K": [0.24, 1.8, 12, null], "600 K": [0.23, 1.5, 11, null], "900 K": [0.79, 1.6, 10, null]}}, "undoped_seebeck_coefficient_microvolt_per_K": {"300 K": -353, "600 K": -218, "900 K": -172}, "undoped_seebeck_coefficient_with_scattering_by_density_of_states_microvolt_per_K": {"300 K": -480, "600 K": -248, "900 K": -182}, "undoped_seebeck_coefficient_by_axis_microvolt_per_K": {"a": {"300 K": -310, "600 K": -191, "900 K": -145}, "c": {"300 K": -466, "600 K": -288, "900 K": -250}}, "undoped_conductivity_over_relaxation_time_1e18_per_ohm_m_s": {"300 K": 0.0021, "600 K": 0.15, "900 K": 0.93}, "undoped_conductivity_over_relaxation_time_by_axis_1e18_per_ohm_m_s": {"a": {"300 K": 0.0023, "600 K": 0.16, "900 K": 1.0}, "c": {"300 K": 0.0017, "600 K": 0.13, "900 K": 0.73}}, "undoped_carriers_of_each_sign_per_cm3": {"300 K": 5500000000000000.0, "600 K": 6.3e+17, "900 K": 4.8e+18}, "fermi_level_above_the_conduction_band_bottom_eV": {"300 K": [0.01, 0.09, 0.26, null], "600 K": [-0.07, 0.05, 0.24, null], "900 K": [-0.07, -0.01, 0.21, null]}, "conductivity_mass_in_electron_masses": {"300 K": [0.11, 0.14, 0.2, null], "600 K": [0.15, 0.17, 0.21, null], "900 K": [0.19, 0.19, 0.22, null]}, "seebeck_mass_in_electron_masses": {"300 K": [0.17, 0.26, 0.39, null], "600 K": [0.28, 0.31, 0.43, null], "900 K": [0.37, 0.38, 0.48, null]}, "highest_power_factor_over_relaxation_time_1e10_W_per_m_K2_s": {"300 K": 6.6, "600 K": 23, "900 K": 48}, "doping_at_that_power_factor_per_cm3": {"300 K": 5e+20, "600 K": 5e+20, "900 K": 6e+20}, "seebeck_coefficient_at_that_power_factor_microvolt_per_K": {"300 K": -36, "600 K": -65, "900 K": -91}, "with_a_coefficient_of_at_least_100_microvolt_per_K": {"highest_power_factor_over_relaxation_time_1e10_W_per_m_K2_s": {"300 K": 4.2, "600 K": 16, "900 K": 46}, "doping_at_that_power_factor_per_cm3": {"300 K": 2e+19, "600 K": 1e+20, "900 K": 4e+20}, "seebeck_coefficient_at_that_power_factor_microvolt_per_K": {"300 K": -107, "600 K": -100, "900 K": -101}}, "gap_of_these_bands_eV": 0.29}, "structure": {"cell": {"a": 4.098, "c": 11.733}, "sites": [["Cu", "1a", 0, 0, 0], ["Ga", "1d", 0, 0, 0.5], ["Ga", "2f", 0.5, 0.5, 0.2653], ["As", "2g", 0, 0.5, 0.3822], ["Te", "2g", 0, 0.5, 0.8742]], "relaxed_in": "r²SCAN+rVV10", "starting_structure": "a calculated one, made by putting other elements into a structure from the Materials Project or the Crystallography Open Database and relaxing it with the learned potential PET-OMat"}, "ground_state": {"method": "r²SCAN+rVV10", "program": "dft", "energy_above_hull_meV_per_atom": 16, "magnetic_order": "none"}, "notes_on_the_results": {"notes": ["The undoped crystal's own electrons and holes change the coefficient by 10 μV/K or more up to 10¹⁸ per cm³ at 600 K and up to 10¹⁹ at 900 K, and the second set's often at heavier doping and lower temperature too. Those values hang on the gap, and on giving electrons and holes the same relaxation time. r²SCAN usually makes a gap too narrow. HSE06 gives these bands a gap of 0.80 eV.", "The bands have a gap of 0.29 eV, against a gap of 0.42 eV without spin–orbit coupling.", "Within 0.3 eV of their bottom, the conduction bands have minima at Γ (one valley) and at X (2 valleys, 0.06 eV higher). Valleys with a barrier of under 15 meV between them count as one. Where two bands cross, the interpolation can make the crossing look like a valley.", "The sums count the calculated bands' states within 1.2 eV of the band edges, with BoltzTraP2's limit on the Fermi function's argument (fd._FD_XMAX) set to 60. For the second set, our script finds the mean squared velocity at each energy in bins of 0.005 meV, on up to eight randomly shifted k-meshes.", "BoltzTraP2 interpolated the bands from 767 k-points that symmetry leaves distinct, and misses further points near the edges by about 1 meV. The crystal's lattice planes lie up to 11.7 Å apart, so each k-point near a band edge was put on a line of 16 across the zone, at right angles to those planes. As a check, the sums were repeated with lines of half as many, and with a Fourier series that is smoother from one line to the next, and on a coarser mesh of the interpolated bands, each time with other random shifts. That changes the given tables of Seebeck coefficients and conductivities by 1% or less, with a coefficient's size taken as at least 86 μV/K and at most 500.", "A null Seebeck coefficient at one doping is where the Fermi level would lie over 0.5 eV beyond the gap, which wasn't calculated.", "The highest power factor is sought among the dopings of 10¹⁷ to 10²¹ per cm³ that give the coefficient the carriers' own sign, and leave the Fermi level within 0.5 eV of the gap. At 600 and 900 K it is still rising at one of those limits. At 300, 600 and 900 K its coefficient is under 100 μV/K in size, so the carriers' own conduction of heat would leave a poor thermoelectric."]}, "run_times": {"this_property": ["r²SCAN single point, 2 runs (8 atoms): 11 s (50 k-points) and 14 s (196 k-points) on 4 vCPUs (AMD EPYC).", "r²SCAN single point with band energies, 2 runs (8 atoms, 128 k-points): 13 s (bands at 10 k-points) and 30 s (bands at 85 k-points) on 4 vCPUs (AMD EPYC).", "r²SCAN+SOC single point with band energies, 4 runs (8 atoms, 100 k-points): from 22 s (bands at 30 k-points) to 44 s (bands at 105 k-points) on 16 vCPUs (AMD EPYC), summing to 2.2 min.", "r²SCAN+SOC single point with band energies, 3 runs (8 atoms, 100 k-points): from 5.5 min (bands at 181 k-points) to 8.7 min (bands at 180 k-points) on 4 vCPUs (Intel Xeon), summing to 21 min.", "BoltzTraP2, band interpolation and Boltzmann transport, 4 runs (8 atoms, 12 bands): from 23 s to 43 s (both of those: 767 irreducible k-points) on 4 vCPUs (AMD EPYC), summing to 2.0 min.", "BoltzTraP2, band interpolation and search for valleys (8 atoms, 12 bands, 232 irreducible k-points): 9 s on 4 vCPUs (AMD EPYC).", "Together these used 2.2 vCPU-hours."]}}